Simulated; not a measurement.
{"formula": "Cr5Sb4", "space_group": "I4/m", "property": "electric field gradients and quadrupole couplings", "method": {"name": "r²SCAN", "program": "dft", "known_error": "In our tests on 74 crystals, none a known magnet or with a U, 83 quadrupole couplings lay typically 10% from the measured ones, but small ones can be far off, and in four salts with nearly degenerate d orbitals Fe's Mössbauer splittings were mostly 1.6 to 3 times too large."}, "notes": ["The gradients are for atoms at rest. Vzz is the tensor's principal value of largest size. A coupling is the size of eQVzz/h, for the isotope's tabulated quadrupole moment Q (Stone, IAEA, INDC(NDS)-0833, 2021). A site's number counts its element's sites in the structure's order.", "Spin–orbit coupling is left out, which can move the gradients at and beside Sb. In our tests it moved some heavy elements' by next to nothing, and Bi's in Bi₂Se₃ by over half.", "The gradients are those of the magnetic state, whose order, uneven filling of the orbitals or slight distortion can give a site a gradient or an asymmetry that the structure's symmetry forbids. Where it makes a site's atoms differ, the largest is given. An NQR line leaves out the hyperfine field of that order, which would split it.", "The remaining notes are on the crystal's structure and ground state.", "r²SCAN puts the magnetic metals Cr, Fe and Co too low in energy beside many of their compounds, so one that has been made can seem unstable, most of all where that element is among its competing phases.", "r²SCAN can give a metal moments that are too large, or that the real one lacks, and can choose the wrong order.", "r²SCAN's large moments on Cr made several metals' volumes over 5% too large in our tests."], "caution": "Some of these results are doubtful; see the notes after them.", "values": {"sites": {"Cr1": {"Vzz_1e21_V_per_m2": -2.61, "asymmetry": 0.0, "isotope": "53Cr", "quadrupole_coupling_size_MHz": 9.46, "highest_NQR_line_MHz": 4.73}, "Cr2": {"Vzz_1e21_V_per_m2": 1.5, "asymmetry": 0.99, "isotope": "53Cr", "quadrupole_coupling_size_MHz": 5.43, "highest_NQR_line_MHz": 3.13}, "Sb": {"Vzz_1e21_V_per_m2": 8.56, "asymmetry": 0.15, "Vzz_axis": "at right angles to c", "isotope": "121Sb", "quadrupole_coupling_size_MHz": 112, "highest_NQR_line_MHz": 33.6}}}, "structure": {"cell": {"a": 9.907, "c": 3.821}, "sites": [["Cr", "2a", 0, 0, 0], ["Cr", "8h", 0.3175, 0.3916, 0], ["Sb", "8h", 0.0651, 0.278, 0]], "relaxed_in": "r²SCAN", "starting_structure": "a guess, made by putting other elements into another crystal's structure, and relaxing or resizing it with learned potentials"}, "ground_state": {"method": "r²SCAN", "program": "dft", "energy_above_hull_meV_per_atom": 124, "magnetic_order": "antiferromagnetic"}, "notes_on_the_results": {"notes": ["By Löwdin's projections, Sb's p orbital along the axis of Vzz holds 1.17 electrons, and the two across it 1.23 each on average. These counts move charge from anions to cations, so they compare only between sites with like neighbours, and to about 0.03 electron. In our tests an imbalance of under 0.2 electron followed the gradient poorly.", "At Cr1 and Cr2, a coarser mesh of k-points may change the gradient by up to a quarter, or by 0.04 × 10²¹ V/m² where it is small.", "Where the asymmetry is near 1, Vzz's sign and axis say little."]}, "run_times": {"this_property": ["r²SCAN single point with electric field gradients, 2 runs (18 atoms, spin-polarised): 73 s (252 k-points) and 2.2 min (500 k-points) on 16 vCPUs (Intel Xeon).", "r²SCAN single point (18 atoms, 324 k-points, spin-polarised): 1.9 min on 16 vCPUs (Intel Xeon).", "Together these used 86 vCPU-minutes."]}}